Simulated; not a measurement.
{"formula": "LaMgAuP2", "space_group": "P3m1", "property": "Seebeck coefficient against doping and temperature", "of": {"carriers": "electrons"}, "method": {"name": "Boltzmann equation at a constant relaxation time, on r²SCAN's bands with spin–orbit coupling", "program": "The DFT code and BoltzTraP2 26.3.1", "known_error": "In our tests on 18 doped crystals with gaps under 1 eV in r²SCAN, it missed 76 measured coefficients by 24 μV/K in the median, and nine in ten by under 100."}, "notes": ["Each mass is that of one parabolic band with as many electrons and the same conductivity or Seebeck coefficient. Those are of the electrons alone, and count the undoped crystal's own among them.", "The values without an axis are for grains of all orientations side by side.", "While one sign of carrier conducts, the coefficient depends on how the relaxation time changes with energy, and not on its length. The second set of values has scattering in proportion to the density of states, which in doped crystals missed measurements by more, nearly always falling short, and sometimes had the wrong sign.", "The highest power factor is sought among the dopings of 10¹⁷ to 10²¹ per cm³ that give the coefficient the carriers' own sign, and leave the Fermi level within 0.5 eV of the gap.", "Doping only moves the Fermi level in the static crystal's bands, which is crude at 10²¹ per cm³. Phonon drag and polarons are left out, and whether the crystal can be so doped or so heated isn't calculated."], "caution": "Some of these results are doubtful; see the notes after them.", "values": {"net_doping_per_cm3": [1e+18, 1e+19, 1e+20, 1e+21], "seebeck_coefficient_microvolt_per_K": {"300 K": [-552, -355, -166, -43], "600 K": [-511, -436, -244, -89], "900 K": [-50, -348, -296, -129]}, "seebeck_coefficient_with_scattering_by_density_of_states_microvolt_per_K": {"300 K": [-514, -317, -132, -12], "600 K": [null, -386, -197, -33], "900 K": [197, -120, -234, -61]}, "seebeck_coefficient_by_axis_microvolt_per_K": {"a": {"300 K": [-555, -357, -169, -49], "600 K": [-481, -444, -253, -103], "900 K": [13, -327, -311, -146]}, "c": {"300 K": [-550, -352, -162, -31], "600 K": [-556, -426, -232, -63], "900 K": [-194, -385, -273, -93]}}, "conductivity_over_relaxation_time_1e18_per_ohm_m_s": {"300 K": [0.054, 0.54, 5.3, 41], "600 K": [0.059, 0.49, 4.8, 39], "900 K": [0.37, 0.56, 4.2, 35]}, "conductivity_over_relaxation_time_by_axis_1e18_per_ohm_m_s": {"a": {"300 K": [0.045, 0.45, 4.5, 38], "600 K": [0.053, 0.43, 4.2, 37], "900 K": [0.39, 0.53, 3.9, 36]}, "c": {"300 K": [0.072, 0.71, 6.9, 47], "600 K": [0.071, 0.62, 6.0, 41], "900 K": [0.34, 0.61, 4.9, 35]}}, "undoped_seebeck_coefficient_microvolt_per_K": {"300 K": null, "600 K": -14, "900 K": 7}, "undoped_seebeck_coefficient_with_scattering_by_density_of_states_microvolt_per_K": {"300 K": null, "600 K": 325, "900 K": 226}, "undoped_seebeck_coefficient_by_axis_microvolt_per_K": {"a": {"300 K": null, "600 K": 87, "900 K": 68}, "c": {"300 K": null, "600 K": -235, "900 K": -144}}, "undoped_conductivity_over_relaxation_time_1e18_per_ohm_m_s": {"300 K": 4.9e-05, "600 K": 0.033, "900 K": 0.37}, "undoped_conductivity_over_relaxation_time_by_axis_1e18_per_ohm_m_s": {"a": {"300 K": 4.9e-05, "600 K": 0.034, "900 K": 0.4}, "c": {"300 K": 4.9e-05, "600 K": 0.031, "900 K": 0.33}}, "undoped_carriers_of_each_sign_per_cm3": {"300 K": 450000000000000.0, "600 K": 3.2e+17, "900 K": 3.9e+18}, "fermi_level_above_the_conduction_band_bottom_eV": {"300 K": [-0.1, -0.04, 0.03, 0.21], "600 K": [-0.26, -0.14, -0.01, 0.19], "900 K": [-0.33, -0.25, -0.08, 0.16]}, "conductivity_mass_in_electron_masses": {"300 K": [0.52, 0.52, 0.53, 0.68], "600 K": [0.57, 0.57, 0.59, 0.73], "900 K": [0.65, 0.65, 0.67, 0.8]}, "seebeck_mass_in_electron_masses": {"300 K": [1.6, 1.6, 1.5, 1.4], "600 K": [1.5, 1.5, 1.5, 1.6], "900 K": [1.5, 1.5, 1.6, 1.6]}, "highest_power_factor_over_relaxation_time_1e10_W_per_m_K2_s": {"300 K": 15, "600 K": 35, "900 K": 59}, "doping_at_that_power_factor_per_cm3": {"300 K": 1e+20, "600 K": 3e+20, "900 K": 7e+20}, "seebeck_coefficient_at_that_power_factor_microvolt_per_K": {"300 K": -152, "600 K": -150, "900 K": -147}, "gap_of_these_bands_eV": 0.56}, "structure": {"cell": {"a": 4.243, "c": 6.985}, "sites": [["La", "1a", 0, 0, 0], ["Mg", "1b", "1/3", "2/3", 0.4005], ["Au", "1c", "2/3", "1/3", 0.664], ["P", "1b", "1/3", "2/3", 0.7658], ["P", "1c", "2/3", "1/3", 0.2674]], "relaxed_in": "r²SCAN", "starting_structure": "a calculated one, made by putting other elements into a structure from the Materials Project or the Crystallography Open Database and relaxing it with the learned potential PET-OMat"}, "ground_state": {"method": "r²SCAN", "program": "dft", "energy_above_hull_meV_per_atom": 0, "magnetic_order": "none"}, "notes_on_the_results": {"notes": ["The undoped crystal's own electrons and holes change the coefficient by 10 μV/K or more up to 10¹⁸ per cm³ at 600 K and up to 10¹⁹ at 900 K, and the second set's often at heavier doping and lower temperature too. Those values hang on the gap, and on giving electrons and holes the same relaxation time. r²SCAN usually makes a gap too narrow. HSE06 gives these bands a gap of 0.81 eV.", "The bands have a gap of 0.56 eV, against a gap of 0.61 eV without spin–orbit coupling. r²SCAN puts empty f bands too low and filled ones too high, so these results would be unreliable if the narrow f bands of La lay near a band edge, which this calculation doesn't tell.", "Within 0.3 eV of their bottom, the conduction bands have minima at L (3 valleys). Valleys with a barrier of under 15 meV between them count as one. Where two bands cross, the interpolation can make the crossing look like a valley.", "The sums count the calculated bands' states within 1.2 eV of the band edges, with BoltzTraP2's limit on the Fermi function's argument (fd._FD_XMAX) set to 60. For the second set, our script finds the mean squared velocity at each energy in bins of 0.005 meV, on up to eight randomly shifted k-meshes.", "BoltzTraP2 interpolated the bands from 232 k-points that symmetry leaves distinct, and misses further points near the edges by about 3 meV. As a check, the sums were repeated with those further points in the interpolation, with other random shifts. That changes the given tables of Seebeck coefficients and conductivities by 10% or less, with a coefficient's size taken as at least 86 μV/K and at most 500. Any that it changes by over 10%, or doesn't give, is null, as is an axis's coefficient wherever its conductivity is. So is any mass or power factor that rests on one, or itself changes by over 10%, or whose best doping isn't settled.", "The undoped values hang on the gap, and the coefficient above all on the assumption that electrons and holes have the same relaxation time. At 600 K the two sets disagree even in its sign, so the bands alone don't settle it. At 300 K they hold only for a perfect crystal, since a real one's defects can outnumber so few carriers.", "The remaining notes are on the crystal's structure and ground state.", "At its size, the gap in r²SCAN is typically 20 to 40% too narrow, by our tests, and can be under half the real one."]}, "run_times": {"this_property": ["r²SCAN+SOC single point with band energies, 3 runs (5 atoms, 240 k-points): from 10 s (bands at 56 k-points) to 18 s (bands at 142 k-points) on 16 vCPUs (AMD EPYC), summing to 40 s.", "BoltzTraP2, band interpolation and Boltzmann transport, 2 runs (5 atoms, 10 bands): 27 s (272 irreducible k-points) and 30 s (232 irreducible k-points) on 4 vCPUs (AMD EPYC).", "BoltzTraP2, band interpolation and search for valleys (5 atoms, 10 bands, 232 irreducible k-points): 4 s on 4 vCPUs (AMD EPYC).", "Together these used 15 vCPU-minutes."]}}